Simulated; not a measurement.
{"formula": "ZnGeAsP", "space_group": "Cc", "property": "surface energy and band edges", "of": {"face": "(0 0 1)", "terminations": ["ZnGe, with AsP at 1.37 Å beneath it as cut", "AsP, with ZnGe at 1.37 Å beneath it as cut"]}, "method": {"name": "r²SCAN on a slab", "program": "dft"}, "notes": ["The cut breaks 3.2 Ge–As (2.43 Å), 3.2 Ge–P (2.35 Å), 3.2 Zn–As (2.45 Å) and 3.2 Zn–P (2.36 Å) bonds per nm², for the two new faces together.", "The slab's two sides differ, so its energy and stress are their means, and any pair of numbers is in the order of the terminations.", "The slab is bare and stoichiometric. A learned potential (PET-OMat) chose its cut.", "The remaining notes are on the crystal's structure and ground state.", "The gap in r²SCAN is typically 20 to 30% too narrow, by our tests."], "caution": "Some of these results are doubtful; see the notes after them.", "structure": {"cell": {"a": 7.87, "b": 7.863, "c": 6.72, "beta": 125.5}, "sites": [["Zn", "4a", 0, 0.1345, 0], ["Ge", "4a", 0.0136, 0.3798, 0.5001], ["As", "4a", 0.1341, 0.1245, 0.7501], ["P", "4a", 0.1317, 0.3781, 0.2505]], "relaxed_in": "r²SCAN", "starting_structure": "a calculated one from the Open Quantum Materials Database", "slab": {"atoms": 32, "thickness_A": 21.9, "surface_cell": {"a": 5.56, "b": 5.56, "gamma": 90.0}}}, "values": {"mean_surface_energy_J_per_m2": null, "ionisation_energy_eV": null, "electron_affinity_eV": null}, "ground_state": {"method": "r²SCAN", "program": "dft", "energy_above_hull_meV_per_atom": 3, "magnetic_order": "none"}, "notes_on_the_results": {"notes": ["As cut, the slab has an electric field inside, from a polar cut or from charge that passes between its sides, and it wasn't relaxed. Another termination of this face needn't have one. Such a field tilts a slab's levels, and makes its energy depend on its thickness. So its figures are unreliable, and none is given as a value."], "on_the_method": {"known_error": "None applies, since it gives no value."}}, "run_times": {"this_property": ["The learned potential PET-OMat, first guess at the structure, which DFT may not use (8 atoms): 10 s on 4 vCPUs (Intel Xeon).", "The learned potential PET-OMat, screening and relaxations of candidate slabs, 3 runs (at most 128 atoms): from 58 s (1 face) to 3.8 min (14 faces) on 16 vCPUs (AMD EPYC), summing to 5.8 min.", "r²SCAN relaxation in a fixed cell, 11 runs (cell with vacuum): from 15 s (24 atoms, 9 k-points, 4 steps) to 3.6 min (40 atoms, 42 k-points, 6 steps) on 16 vCPUs, summing to 11 min.", "r²SCAN single point, 10 runs: from 8 s (8 atoms, 63 k-points) to 34 s (24 atoms, 4 k-points, cell with vacuum) on 4 vCPUs (Intel Xeon), summing to 3.5 min.", "r²SCAN single point, 25 runs: from 9 s (40 atoms, 9 k-points, cell with vacuum) to 13 min (64 atoms, 50 k-points, cell with vacuum) on 16 vCPUs, summing to 40 min.", "r²SCAN single point with band energies, 4 runs (cell with vacuum): from 36 s (40 atoms, 25 k-points, bands at 20 k-points) to 6.9 min (64 atoms, 18 k-points, bands at 22 k-points) on 16 vCPUs, summing to 11 min.", "r²SCAN single point with band energies, 2 runs (8 atoms, bands at 1 k-point): 6 s (45 k-points) and 16 s (100 k-points) on 4 vCPUs (Intel Xeon).", "HSE06 single point with band energies (8 atoms, 100 k-points, bands at 3 k-points): 41 s on 16 vCPUs (AMD EPYC).", "HSE06 single point, 5 runs (cell with vacuum): from 34 s (24 atoms, 4 k-points) to 4.1 min (48 atoms, 6 k-points) on 16 vCPUs, summing to 9.2 min.", "Together these used 21 vCPU-hours.", "These runs were for 6 cuts of its faces together."]}}